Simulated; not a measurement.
{"formula": "Ag2PdGeSe4", "space_group": "I-4", "property": "Bader charges", "method": {"name": "r²SCAN+rVV10, with Bader's analysis of the density", "program": "our DFT code", "known_error": "In our tests on over 100 crystals, our DFT code's and VASP's mean charges of an element differed by 0.01 e in the median, and by about 0.3 e at most, in perchlorates, where our DFT code's match a calculation with all the electrons."}, "notes": ["A Bader charge is not an oxidation state: in a salt it's usually smaller, and in an alloy it also counts how the atoms share the space.", "Our own script averages the atoms' charges, and gives any maximum of the density on a bond between two like atoms of a non-metal or metalloid to those atoms.", "Electrons between the atoms, as in an electride, count as an atom's unless the density has a maximum there."], "values": {"mean_charges_e": {"Ag": 0.34, "Pd": 0.16, "Ge": 0.94, "Se": -0.44}, "mean_basin_volumes_Å3": {"Ag": 22.6, "Pd": 22.0, "Ge": 16.8, "Se": 27.8}}, "structure": {"cell": {"a": 5.764, "c": 11.741}, "sites": [["Ag", "2a", 0, 0, 0], ["Ag", "2c", 0, 0.5, 0.25], ["Pd", "2b", 0, 0, 0.5], ["Ge", "2d", 0, 0.5, 0.75], ["Se", "8g", 0.2248, 0.2546, 0.6276]], "relaxed_in": "r²SCAN+rVV10", "starting_structure": "a calculated one from the Alexandria database"}, "ground_state": {"method": "r²SCAN+rVV10", "program": "our DFT code", "energy_above_hull_meV_per_atom": 143, "magnetic_order": "none"}, "run_times": {"this_property": ["Our DFT code, r²SCAN+rVV10 single point with Bader charges (8 atoms, 432 k-points): 44 s on 4 vCPUs (AMD EPYC)."]}}